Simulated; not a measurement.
{"formula": "DyPo", "space_group": "Fm-3m", "property": "optical response and colour of a metal", "method": {"name": "r²SCAN+rVV10", "program": "our DFT code", "known_error": "In our tests on 21 metals, its reflectance near 633 nm missed the measured one by 4 percentage points in the median, but by 19 to 28 in copper, TiN and AuAl₂, and in an earlier test by 38 in VN."}, "notes": ["The spectrum is that of independent particles, without local fields or spin–orbit coupling. The free electrons' damping isn't calculated, but taken as 0.1 eV. The transitions between bands are smeared by 0.1 eV, and their lifetimes, which would smooth peaks and dips, are left out.", "A reflectance is a flat surface's at normal incidence, and the colour is that of its mirror reflection in daylight. They and ε are means over polarisations. The film is free-standing and has that mean ε, and the sunlight is AM1.5G. The sphere is far smaller than the wavelength, and a value for a range is a mean over photon energy. The dip is the lowest clear local minimum from 390 to 750 nm, and its place is only rough.", "The 4f electrons of Dy are held in the core, so every transition from or to them is missing.", "The lowest plasmon is taken as the first energy at which ε₁ rises through zero with an ε₂ under 2, or under 5 if that zero is sharp. The strongest peak of energy loss can lie far higher. Over 8 eV ε₁ often grazes zero, so the plasmon can be many eV wide, and another zero could have counted. Its energy hasn't been tested against measurement.", "The remaining notes are on the crystal's structure and ground state.", "A real form can lie above another if it is made at high pressure or temperature. DFT can also misrank two forms, as r²SCAN puts rutile above anatase, and hcp Co above bcc.", "Nearly all the compounds of Po from which the hull is built are copies of like elements' compounds, so a missing competing phase is likelier than usual.", "Dy is calculated as trivalent, with its 4f electrons held in the core, so their moment and levels are left out. Its PAW file is pslibrary's, regenerated with an added f projector that was set by agreement with VASP.", "The ground state's values with spin–orbit coupling are our DFT code's without it, plus the changes that VASP finds in r²SCAN, since our DFT code can't add it with our PAW files that hold 4f electrons in the core."], "structure": {"cell": {"a": 6.268}, "sites": [["Dy", "4a", 0, 0, 0], ["Po", "4b", 0.5, 0.5, 0.5]], "relaxed_in": "r²SCAN+rVV10", "starting_structure": "a measured one from the Crystallography Open Database"}, "values": {"unscreened_plasma_energy_of_free_electrons_eV": 5.57, "lowest_plasmon_eV": 13.51, "interband_onset_eV": null, "reflectance_percent": {"450 nm": 21, "550 nm": 19, "633 nm": 38, "650 nm": 41}, "permittivity_at_633_nm": {"ε1": -1.4, "ε2": 4.1}, "dip_in_reflectance": {"wavelength_nm": 510, "reflectance_percent": 14}, "interband_ε2": {"0.5 eV": 11, "0.75 eV": 5.6, "1 eV": 4.5, "1.25 eV": 3.9, "1.5 eV": 4.1, "2 eV": 3.5, "3 eV": 5.0, "5 eV": 12}, "plasmonic_quality_−ε1/ε2_at_633_nm": 0.35, "colour_CIELAB": {"L*": 54, "a*": 23, "b*": 4, "C*": 24}, "sunlight_absorbed_by_an_opaque_piece_percent": 47, "daylight_through_a_10_nm_film_percent": 72, "absorption_of_a_small_sphere_in_water_um2_per_um3": {"400 to 700 nm": 23, "700 to 1350 nm": 16}, "mean_interband_ε2_from_800_to_2500_nm": 5.2}, "ground_state": {"method": "r²SCAN+rVV10", "program": "our DFT code", "energy_above_hull_meV_per_atom": 74, "magnetic_order_without_4f_moments": "none"}, "notes_on_the_results": {"notes": ["The mean ε₁ first rises through zero at 2.15 eV, but with an ε₂ of 3.4 that is too damped to count as a plasmon. With such a loss a zero counts only if its width is under a fifth of its energy, and this one's width is 0.87 eV. The lowest zero that is sharp, or has little loss, is the plasmon at 13.51 eV.", "Up to 8 eV, the mean ε₂ of the transitions between bands has a local peak of 12 at 5.1 eV. It is already over 1 at 0.3 eV, the lowest energy that is looked at, so no onset is given. A clear window, in which it stays under 1 just above the plasmon, is looked for only where the plasmon lies under 5 eV.", "Between 0.5 and 5 eV, a small sphere of it in water absorbs with its most prominent peak at 1.87 eV, where its cross-section for each volume is 42 μm² per μm³ and ε is −2.1 + 4.4i. The sphere's plasmon needs ε₁ near −3.5 and a small ε₂.", "The remaining notes are on the crystal's structure and ground state.", "The crystal lies 74 meV per atom above another structure of this formula, one built by analogy with a form of YTe, in space group P-6m2."]}, "run_times": {"this_property": ["Our DFT code, r²SCAN+rVV10 single point with independent-particle optics (2 atoms, 1,024 k-points, 23 empty bands): 25 s on 4 vCPUs (AMD EPYC)."]}}